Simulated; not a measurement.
{"formula": "KFe4(PO4)3", "space_group": "P2_1/c", "property": "orbital make-up of the electronic states", "method": {"name": "r²SCAN+U (U = 2.5 eV on Fe), with Löwdin's projections of the states", "program": "our DFT code", "known_error": "In our tests on eleven compounds of Cr to Ni, VASP's U, which acts on other orbitals than our DFT code's, gave the d states 1 to 9 points more of the valence edge, in one made the lowest empty state another band's, and moved the d states' centre up by up to 0.4 eV and the anion's p down by up to 0.6 in the five where those were compared, while another choice of orbitals often changes a share by 10 to 60% of itself."}, "notes": ["Our DFT code projects the states on free atoms' orbitals, made orthogonal by Löwdin's method, and our own script averages over energy, so counts and shares are approximate.", "A shell's centre is the mean energy of the middle 80% of its filled states, over all its element's atoms, and its marks are the means around their 10% and 90% points. Its count includes its share of the bonds, so a formally empty shell has one too.", "What a shell has below the lowest energy that is counted, as in the 2s bands of N, O and F, is left out, so its count can be short.", "Energies are from the valence-band top, and states are counted down to −12 eV, or −17 for K 3p. A shell may have gaps between its marks, so its centre is a mean and needn't be a level. Weight in a distant band can pull a mark far out, and the centre too.", "The U lowers the filled states of the shell that it acts on and raises the empty ones, so these figures depend on its size.", "The shares of the highest filled and the lowest empty state are means over any states that are degenerate with them. Those within 0.3 eV can differ, since a flatter band nearby can outweigh that state.", "The rest of the states lies in shells that aren't named, such as most elements' outer s, or in no orbital, as between the atoms. Most metals' empty p shells aren't projected on, so their neighbours' counts and shares take in part of that weight.", "The remaining notes are on the crystal's structure and ground state.", "In our tests on oxides, the gap in r²SCAN with a U missed measured ones by 0.5 eV on average, and was about as often too wide as too narrow.", "r²SCAN+U can choose the wrong magnetic order, or give one to a crystal that really has none.", "With a U, an order of the d orbitals can distort a crystal far more than it really does."], "caution": "The crystal's structure or ground state is in some doubt; see the notes after the results.", "values": {"filled_shells": {"K 3p": {"electrons_per_atom": 6.0, "centre_eV": -13.09, "lower_mark_eV": -13.2, "upper_mark_eV": -13.0}, "Fe 3d": {"electrons_per_atom": 6.2, "centre_eV": -3.62, "lower_mark_eV": -6.6, "upper_mark_eV": -0.7}, "P 3p": {"electrons_per_atom": 1.0, "centre_eV": -7.03, "lower_mark_eV": -8.2, "upper_mark_eV": -4.1}, "O 2p": {"electrons_per_atom": 5.1, "centre_eV": -4.85, "lower_mark_eV": -8.2, "upper_mark_eV": -2.3}}, "shares_within_0.3_eV_of_the_valence_band_top_percent": {"Fe 3d": 94, "O 2p": 5, "the rest": 1}, "shares_within_0.3_eV_of_the_conduction_band_bottom_percent": {"Fe 3d": 92, "O 2p": 3, "P 3p": 1, "the rest": 4}, "shares_of_the_highest_filled_state_percent": {"Fe 3d": 95, "O 2p": 4, "the rest": 1}, "shares_of_the_lowest_empty_state_percent": {"Fe 3d": 94, "O 2p": 2, "P 3p": 1, "the rest": 3}, "other_spins_edge_below_the_valence_band_top_eV": 0.31, "other_spins_edge_above_the_conduction_band_bottom_eV": 0.17, "top_and_bottom_have_opposite_spins": true}, "structure": {"cell": {"a": 6.25, "b": 9.828, "c": 17.742, "beta": 110.33}, "sites": [["K", "4e", 0.049, 0.2052, 0.0348], ["Fe", "4e", 0.0495, 0.2461, 0.2963], ["Fe", "4e", 0.3469, 0.5183, 0.36], ["Fe", "4e", 0.4108, 0.5381, 0.9059], ["Fe", "4e", 0.4459, 0.7485, 0.199], ["P", "4e", 0.1578, 0.0455, 0.6662], ["P", "4e", 0.2245, 0.0381, 0.215], ["P", "4e", 0.4695, 0.214, 0.9634], ["O", "4e", 0.0152, 0.5943, 0.3275], ["O", "4e", 0.0844, 0.5904, 0.8805], ["O", "4e", 0.1696, 0.6108, 0.182], ["O", "4e", 0.2258, 0.6176, 0.7226], ["O", "4e", 0.2307, 0.1593, 0.9089], ["O", "4e", 0.2419, 0.1191, 0.7511], ["O", "4e", 0.3067, 0.1008, 0.302], ["O", "4e", 0.3159, 0.0861, 0.6217], ["O", "4e", 0.371, 0.685, 0.5852], ["O", "4e", 0.3946, 0.0905, 0.1768], ["O", "4e", 0.4486, 0.6431, 0.4564], ["O", "4e", 0.4553, 0.1322, 0.4783]], "relaxed_in": "r²SCAN+U (U = 2.5 eV on Fe)", "starting_structure": "a calculated one from the Materials Project"}, "ground_state": {"method": "r²SCAN+U", "program": "our DFT code", "energy_above_hull_meV_per_atom": 3, "magnetic_order": "ferrimagnetic", "kind_of_order_is_decided_in_this_method": false}, "notes_on_the_results": {"notes": ["The highest energy at which K 3p holds most of the states is −13.00 eV, and the next band begins 2.30 eV above that.", "The remaining notes are on the crystal's structure and ground state.", "The crystal's relaxation began in space group Pnnm with 80 atoms in the primitive cell, and didn't keep that symmetry.", "The magnetic order is undecided, since the lowest states are too close to rank with confidence.", "The electrons with a U may settle in several states, and this is the lowest that a search found in this cell."]}, "run_times": {"this_property": ["Our DFT code, r²SCAN+U single point with density of states (80 atoms, 36 k-points, 216-point k-mesh for the density of states, spin-polarised): 19 min on 16 vCPUs (AMD EPYC)."]}}